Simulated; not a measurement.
{"property": "core-level binding energies and their shifts (XPS)", "surface": "bare monoclinic HfO₂(-111)", "species": "ZnEt2 (diethylzinc), adsorbed whole. Its Zn is bonded to 2 O of the surface; 1 of its C is bonded to 1 Hf of the surface.", "structure_from": "r²SCAN+rVV10 in our DFT code relaxed it, after a search with a learned potential. It's the lowest structure found in which the adsorbate stays whole, and its reactions, which may lead lower, weren't searched for. In that functional it lies at -1.64 eV from the clean slab and the free adsorbate.", "series": ["Core levels after adsorption of ZnEt2 on bare oxides, changing the oxide", "Core levels after adsorption of ZnEt2 on bare HfO₂, changing its form and face", "Core levels after adsorption of ZnEt2 on monoclinic HfO₂(-111), changing how the surface is ended"], "slab": "The slab was cut from the bulk crystal, with 3 trilayers, of which the lowest is held. Its back is bare and relaxed. Here its cell has 72 O, 36 Hf, Zn, 4 C and 10 H in all, on 1.31 nm², which makes 0.76 of the added species per nm².", "definition": "A binding energy is the energy that takes one electron out of that atom's core shell, with the other electrons relaxed and the nuclei held, as in the main line of an X-ray photoelectron spectrum (XPS). It counts from the clean face's vacuum level, with the substrate's own lines held where they are on the clean face, as spectra are aligned in practice. A measured spectrum counts from the sample's Fermi level, and so lies several eV lower, so it's the distances between the lines here, the substrate's included, that compare with one. A shift is this line less the other, so that a positive one is a higher binding energy. Its initial-state part is the change in the depth of the shell's Kohn–Sham level without a hole, and its final-state part is the rest, which is negative where the hole is better screened. Satellites, multiplets and vibrations are left out.", "method": "Plane-wave PAW DFT in VASP 6.6.1, in r²SCAN, HSE06 and PBEsol, all on that one structure, with a cutoff of 450 eV, real-space projectors, Gaussian smearing of 0.05 eV, the Γ point, and the Coulomb kernel cut off across the vacuum. The PAW files are O, Hf_sv_GW, Zn, C and H. Each energy is the difference of two self-consistent total energies, with and without the hole (ΔSCF). The hole is spherical and has no spin, and the rest of the core is frozen. The runs have no spin. The electron leaves the slab. Our own classical correction turns the thin slab, with a hole in every cell, into a thick solid with one hole. It treats the hole as a charge in a layered dielectric (after Komsa and Pasquarello, Phys. Rev. Lett. 110, 095505, 2013), whose permittivity is the slab's own answer to a field in r²SCAN. With a hole the bands' fillings are held, with few or no empty bands, so VASP's warnings of too few bands and of their order are expected. The energy is minimised until a step gains under 3 meV, or for at most 16 steps (twice, if those still gain over 30), in PBEsol from the ground state's orbitals, and then in each other functional from the last one's. That aims at the state which grows out of the ground state, though where the hole pulls an empty level down, electrons can drift into it. Charges are Bader's, from critic2, and count the hole's own. They're only a rough guide to a shift, since a hole makes its atom's basin swell, and the border between two atoms of one element moves easily. So a species' gain of Bader electrons overstates what the hole draws from the slab, most of all where its atom is bonded to the surface. A bond here is a distance within about 0.4 Å of the sum of two covalent radii.", "scale": "The calculation gives only differences, so each functional is made to match one measured line of each element, which no shift depends on: Zn 2p3/2 at 1021.8 eV from the Fermi level in zinc (as given by the X-Ray Data Booklet), with HSE06 made to match r²SCAN on ZnMe2 gas instead; C 1s at 290.84 eV in CH4 gas (as given by Wang and Chong, 2025); Hf 4f7/2 at 14.2 eV from the Fermi level in hafnium (as given by the X-Ray Data Booklet), with HSE06 made to match r²SCAN on HfCl4 gas instead; O 1s at 539.9 eV in H2O gas (as given by Ozaki et al., 2016). ", "known_errors": "Our lab check was on OH, water and small molecules on oxides, half of them on TiO₂. r²SCAN missed 14 measured shifts between two lines of one element in one sample by 0.30 eV on average, or 11% of their mean size (HSE06 by 0.31 eV and PBEsol by 0.29 eV), and by 1.1 at most, and had the right sign in 14 of the 14 of 0.2 eV or more. It missed 4 distances between lines of unlike elements by 0.34 eV on average, or 0.16% (HSE06 by 0.26 eV and PBEsol by 0.53 eV), and by 0.5 at most. That met our own marks. It had no case like this one, with such a species on this sort of substrate, so these values' errors may be larger. A transition metal's own line in a compound is less sure: r²SCAN missed 6 measured shifts of Ti, Cr, Fe and Co between gases by 0.45 eV on average, or 18% (HSE06 by 0.30 eV). The scale of Zn and Hf is set in a metallic crystal, and carries over to other materials less well. On such scales r²SCAN's binding energies of gases were off from measurements by -0.1 to +0.1 eV for Sn, -1.2 to -0.3 eV for Ti, -1.1 to -0.3 eV for Cr, +0.3 to +0.4 eV for Fe and +0.2 to +0.9 eV for Co (at most 0.3%), and no other element was tested. A distance between such a line and another element's has that error too, and shifts between like compounds should be surer. On the molecules by which we chose the PAW files, r²SCAN's shifts differed on average from those of all-electron PySCF, whose whole core relaxes, by 0.14 eV for Zn (6%; 3 molecules; 0.29 eV in the final-state part alone), 0.05 eV for C (1%; 10 molecules; 0.03 eV in the final-state part alone), 0.04 eV for Hf (2%; 3 molecules; 0.25 eV in the final-state part alone) and 0.03 eV for O (2%; 8 molecules; 0.05 eV in the final-state part alone). In tests on a few insulators and semiconductors, a line moved by 0.03 eV on average and 0.16 at most with the holes twice as far apart, at the same coverage (21 holes, in PBEsol); by 0.03 eV on average and 0.10 at most with a thicker slab (9 holes, in PBEsol); by 0.01 eV on average and 0.08 at most with a finer k-mesh (15 holes, in PBEsol); by 0.03 eV on average and 0.13 at most with a cutoff of 600 eV and exact projectors (9 holes, in r²SCAN). Between our thin slabs of one compound, the distance of the substrate's own lines from each other varies by up to about 0.4 eV (0.7 in SrTiO₃). No shift of a surface species from a free molecule was checked against measurements, and such a one also has the error of the face's vacuum level. The lines are for this coverage, and include the field of the species in the other cells. In three PBEsol tests outside metals, a quarter of the coverage moved a line by 0.14 to 0.37 eV, or 14 to 27% of the species' change to the vacuum level. A line also depends on its structure: bonds 0.02 Å shorter moved one molecule's Hf 4f by 0.22 eV.", "substrate": {"about": "Its own lines are of a hole on one atom near the clean slab's middle, which is only 4 Å under its outermost atoms, moved by their initial-state shifts to the mean of that element's atoms there.", "binding_energy_eV": {"Hf 4f7/2": {"r²SCAN": 21.57, "HSE06": 21.54, "PBEsol": 21.24}, "O 1s": {"r²SCAN": 535.48, "HSE06": 535.48, "PBEsol": 535.65}}, "standard_deviation_of_those_atoms'_levels_in_r²SCAN_eV": {"Hf": 0.1, "O": 0.33}, "electronic_permittivity_in_the_slab's_middle_in_r²SCAN": 4.5, "change_of_the_vacuum_level_from_the_clean_face's_in_r²SCAN_eV": -0.28}, "lines": [{"line": "Zn 2p3/2", "atom": "Zn1", "which_is": "Zn in ZnEt2, bonded to 2 C, and to 2 O of the surface", "atoms_like_it_with_itself": 1, "bond_lengths_ang": {"C": [1.98, 2.03], "surface O": [2.07, 2.26]}, "height_over_the_clean_face's_outermost_heavy_atom_ang": 1.2, "binding_energy_eV": {"r²SCAN": 1026.39, "HSE06": 1026.39, "PBEsol": 1026.35}, "shifts": [{"from": "free ZnEt2's Zn bonded to 2 C", "eV": {"r²SCAN": -2.03, "HSE06": -2.02, "PBEsol": -2.02}, "initial-state_part_in_r²SCAN_eV": -0.66, "final-state_part_in_r²SCAN_eV": -1.37}], "in_r²SCAN": {"bader_charge_without_and_with_the_hole_e": [0.94, 1.5], "species'_gain_of_bader_electrons_with_the_hole": 0.2, "correction_for_the_hole's_images_already_included_eV": 2.52}}, {"line": "C 1s", "atom": "C2", "which_is": "C in ZnEt2, bonded to 2 H, C and Zn, and to Hf of the surface", "atoms_like_it_with_itself": 1, "bond_lengths_ang": {"H": [1.1, 1.1], "C": [1.53], "Zn": [2.03], "surface Hf": [2.76]}, "height_over_the_clean_face's_outermost_heavy_atom_ang": 1.8, "binding_energy_eV": {"r²SCAN": 288.66, "HSE06": 288.69, "PBEsol": 288.81}, "shifts": [{"from": "free ZnEt2's C bonded to 2 H, C and Zn", "eV": {"r²SCAN": -0.79, "HSE06": -0.78, "PBEsol": -0.81}, "initial-state_part_in_r²SCAN_eV": 0.49, "final-state_part_in_r²SCAN_eV": -1.28}], "in_r²SCAN": {"bader_charge_without_and_with_the_hole_e": [-0.42, -1.19], "species'_gain_of_bader_electrons_with_the_hole": 0.19, "correction_for_the_hole's_images_already_included_eV": 2.6}}, {"line": "C 1s", "atom": "C3", "which_is": "C in ZnEt2, bonded to 2 H, C and Zn", "atoms_like_it_with_itself": 1, "bond_lengths_ang": {"H": [1.1, 1.1], "C": [1.53], "Zn": [1.98]}, "height_over_the_clean_face's_outermost_heavy_atom_ang": 1.7, "binding_energy_eV": {"r²SCAN": 288.85, "HSE06": 288.86, "PBEsol": 288.98}, "shifts": [{"from": "free ZnEt2's C bonded to 2 H, C and Zn", "eV": {"r²SCAN": -0.6, "HSE06": -0.61, "PBEsol": -0.63}, "initial-state_part_in_r²SCAN_eV": 0.67, "final-state_part_in_r²SCAN_eV": -1.27}], "in_r²SCAN": {"bader_charge_without_and_with_the_hole_e": [-0.31, -1.15], "species'_gain_of_bader_electrons_with_the_hole": 0.18, "correction_for_the_hole's_images_already_included_eV": 2.6}}, {"line": "C 1s", "atom": "C4", "which_is": "C in ZnEt2, bonded to 3 H and C", "atoms_like_it_with_itself": 2, "bond_lengths_ang": {"H": [1.09, 1.09, 1.1], "C": [1.53]}, "height_over_the_clean_face's_outermost_heavy_atom_ang": 1.8, "binding_energy_eV": {"r²SCAN": 289.79, "HSE06": 289.81, "PBEsol": 289.77}, "shifts": [{"from": "free ZnEt2's C bonded to 3 H and C", "eV": {"r²SCAN": -0.58, "HSE06": -0.57, "PBEsol": -0.64}, "initial-state_part_in_r²SCAN_eV": 0.79, "final-state_part_in_r²SCAN_eV": -1.37}], "in_r²SCAN": {"bader_charge_without_and_with_the_hole_e": [0.05, -1.08], "species'_gain_of_bader_electrons_with_the_hole": 0.14, "range_of_the_like_atoms'_initial-state_shifts_from_this_one_eV": [0.0, 0.07], "correction_for_the_hole's_images_already_included_eV": 2.62}}, {"line": "Hf 4f7/2", "atom": "Hf5", "which_is": "surface Hf bonded to 6 O, and to C of the species", "atoms_like_it_with_itself": 1, "bond_lengths_ang": {"O": [2.03, 2.05, 2.08, 2.22, 2.22, 2.33], "species C": [2.76]}, "height_over_the_clean_face's_outermost_heavy_atom_ang": -0.9, "binding_energy_eV": {"r²SCAN": 21.59, "HSE06": 21.58, "PBEsol": 21.25}, "shifts": [{"from": "the substrate's own line", "eV": {"r²SCAN": 0.02, "HSE06": 0.04, "PBEsol": 0.01}, "initial-state_part_in_r²SCAN_eV": 0.0, "final-state_part_in_r²SCAN_eV": 0.02}], "in_r²SCAN": {"bader_charge_without_and_with_the_hole_e": [2.62, 2.72], "correction_for_the_hole's_images_already_included_eV": 2.3}}, {"line": "O 1s", "atom": "O6", "which_is": "surface O bonded to 3 Hf, and to Zn of the species", "atoms_like_it_with_itself": 1, "bond_lengths_ang": {"Hf": [2.13, 2.16, 2.33], "species Zn": [2.26]}, "height_over_the_clean_face's_outermost_heavy_atom_ang": -0.6, "binding_energy_eV": {"r²SCAN": 535.18, "HSE06": 535.15, "PBEsol": 535.32}, "shifts": [{"from": "the substrate's own line", "eV": {"r²SCAN": -0.31, "HSE06": -0.33, "PBEsol": -0.33}, "initial-state_part_in_r²SCAN_eV": -0.25, "final-state_part_in_r²SCAN_eV": -0.06}], "in_r²SCAN": {"bader_charge_without_and_with_the_hole_e": [-1.35, -0.83], "correction_for_the_hole's_images_already_included_eV": 2.31}}, {"line": "O 1s", "atom": "O7", "which_is": "surface O bonded to 2 Hf, and to Zn of the species", "atoms_like_it_with_itself": 1, "bond_lengths_ang": {"Hf": [1.99, 2.05], "species Zn": [2.07]}, "height_over_the_clean_face's_outermost_heavy_atom_ang": 0.0, "binding_energy_eV": {"r²SCAN": 534.61, "HSE06": 534.57, "PBEsol": 534.8}, "shifts": [{"from": "the substrate's own line", "eV": {"r²SCAN": -0.87, "HSE06": -0.92, "PBEsol": -0.85}, "initial-state_part_in_r²SCAN_eV": -0.93, "final-state_part_in_r²SCAN_eV": 0.06}], "in_r²SCAN": {"bader_charge_without_and_with_the_hole_e": [-1.26, -0.77], "correction_for_the_hole's_images_already_included_eV": 2.34}}], "agreement_of_the_functionals": {"shifts_whose_sign_they_agree_on": 6, "shifts_whose_sign_they_disagree_on": 0, "other_shifts_within_0.1_eV_of_zero_in_one_or_more": 1, "their_mean_span": "0.04 eV, or 5% of the shifts' mean size"}, "clean_face's_top_atoms'_binding_energies_in_r²SCAN_eV": ["O bonded to 2 Hf, 0.0 Å deep: 534.35", "Hf bonded to 6 O, 1.4 Å deep: 21.67", "O bonded to 3 Hf, 0.5 Å deep: 535.17", "Hf bonded to 7 O, 1.4 Å deep: 21.33", "O bonded to 4 Hf, 2.2 Å deep: 535.37", "O bonded to 3 Hf, 1.0 Å deep: 535.04", "O bonded to 3 Hf, 2.5 Å deep: 535.28"], "structure": {"about": "In Å, with z along the outward normal. The atoms with lines are numbered, and the rest of the species and the slab's nearest atoms follow.", "cell_ang": [[11.87, 0.0, 0.0], [-4.945, 11.033, 0.0], [0.0, 0.0, 22.0]], "atoms": ["Zn1 0.00 0.00 0.00", "C2 -0.88 1.74 0.56", "C3 0.32 -1.90 0.47", "C4 -2.41 1.73 0.54", "Hf5 -0.13 1.93 -2.09", "O6 -1.29 -0.08 -1.85", "O7 1.41 0.88 -1.24", "C 1.79 -2.35 0.46", "H 1.90 -3.44 0.50", "H 2.33 -1.97 -0.42", "H 2.34 -1.94 1.31", "H -0.07 -1.99 1.49", "H -0.29 -2.66 -0.05", "H -2.81 0.81 0.97", "H -2.87 2.58 1.06", "H -2.82 1.80 -0.48", "H -0.52 2.74 0.26", "H -0.54 1.69 1.60", "Hf 2.50 0.14 -2.74", "O 0.82 1.18 -3.72", "O 1.18 3.54 -2.09", "Hf -3.19 0.38 -2.67", "Hf -0.73 -2.10 -2.38", "O -1.95 1.96 -3.35", "O -1.27 3.81 -1.73", "O 1.25 -1.49 -2.58", "O -2.79 -1.62 -3.17", "O -1.94 -3.65 -1.69", "O -4.34 2.19 -2.50", "O -4.44 7.20 -2.18", "Hf -2.54 7.75 -2.68", "O -0.65 7.34 -1.81", "Hf -3.13 3.86 -2.69", "O 4.33 0.06 -1.71", "O 3.49 2.06 -3.19", "O -1.31 9.31 -3.39", "O -4.22 4.64 -1.25", "O -5.09 -0.12 -2.12", "Hf -0.07 5.32 -2.41", "O -0.72 -2.46 -4.37", "O -1.17 0.05 -5.41", "Hf -5.73 5.53 -2.15"]}, "run_times": ["the ground state of a slab in VASP, in PBEsol and then r²SCAN and then HSE06, with its answer to a field (123 atoms): 2,853 s on 16 vCPUs (Intel Xeon).", "a core hole of a slab in VASP, in PBEsol and then r²SCAN and then HSE06, 7 runs (123 atoms): 2,119 to 2,697 s each on 16 vCPUs (AMD EPYC, Intel Xeon)."]}